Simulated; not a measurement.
{"formula": "Mg2MnTiN4", "space_group": "P2/m", "property": "phonon spectrum", "method": {"name": "harmonic phonons by finite displacements in r²SCAN", "program": "Our DFT code for the forces and phonopy 4.13 for the interpolation, with our own scripts for the force constants and sums", "known_error": "In our tests of r²SCAN, 11 of 136 crystals with a measured structure had an imaginary mode, and in 7 crystals whose lowest mode was at 20i to 73i cm⁻¹, VASP's lay within 9 cm⁻¹ of it."}, "notes": ["The force constants are from frozen waves at 12 distinct wavevectors, on a superlattice that is at least 10 Å across.", "The LO–TO splitting is from Born charges and ε∞ found by perturbation theory in our DFT code with PBEsol+U, on the crystal as relaxed in PBEsol+U, with a U of 3.9 eV on Mn, so the longitudinal modes and the highest frequency are less sure than the rest.", "The zone's boundary is listed only where a wave doubles the cell.", "The dispersion's lines are in the reciprocal axes of the conventional cell, and run from Γ up to the wave that doubles the primitive cell. A point with * is interpolated, which is least sure for the lowest branches, and can make a real mode imaginary. At ζ = 0 the longitudinal modes have their shift for that direction.", "A negative frequency is an imaginary one.", "Wavevectors q are in the reciprocal axes of the conventional cell.", "The remaining notes are on the crystal's structure and ground state.", "r²SCAN can choose the wrong magnetic order, or give one to a crystal that really has none."], "caution": "Some of these results are doubtful; see the notes after them.", "structure": {"cell": {"a": 5.114, "b": 2.974, "c": 5.246, "beta": 109.13}, "sites": [["Mg", "1a", 0, 0, 0], ["Mg", "1e", 0.5, 0.5, 0], ["Mn", "1f", 0, 0.5, 0.5], ["Ti", "1g", 0.5, 0, 0.5], ["N", "2m", 0.2368, 0, 0.7261], ["N", "2n", 0.2538, 0.5, 0.2706]], "relaxed_in": "r²SCAN", "starting_structure": "a calculated one from the Alexandria database"}, "values": {"has_imaginary_modes": true, "most_imaginary_frequency_cm-1": -67, "most_imaginary_at": "Γ", "highest_frequency_cm-1": 723, "optical_frequencies_at_gamma_cm-1": [-67, 169, 197, 228, 282, 292, 350, 372, 377, 411, 448, 455, 469, 480, 503, 515, 531, 531, 610, 661, 713], "frequencies_at_zone_boundary_cm-1": {"q = (1/2, 0, 1/2)": [-32, 178, 198, 208, 225, 238, 258, 261, 332, 353, 361, 400, 415, 418, 445, 456, 484, 513, 516, 547, 634, 641, 666, 686], "q = (0, 0, 1/2)": [-31, 121, 155, 210, 219, 221, 257, 284, 302, 330, 340, 392, 399, 418, 422, 494, 504, 520, 521, 568, 592, 660, 683, 723], "q = (1/2, 0, 0)": [-30, 163, 172, 178, 242, 268, 270, 277, 324, 344, 354, 387, 393, 395, 417, 464, 493, 527, 538, 591, 624, 648, 693, 707], "q = (1/2, 1/2, 1/2)": [74, 165, 207, 229, 270, 288, 298, 299, 376, 382, 406, 436, 459, 467, 478, 497, 498, 525, 527, 536, 611, 617, 652, 716], "q = (1/2, 1/2, 0)": [91, 195, 214, 242, 265, 297, 321, 340, 356, 381, 414, 417, 428, 452, 493, 518, 525, 529, 562, 569, 585, 605, 635, 703], "q = (0, 1/2, 0)": [140, 215, 262, 271, 311, 328, 328, 345, 355, 360, 389, 436, 467, 470, 494, 515, 528, 536, 539, 583, 590, 602, 629, 691], "q = (0, 1/2, 1/2)": [168, 230, 234, 264, 283, 283, 298, 348, 389, 399, 404, 419, 441, 469, 485, 490, 512, 530, 538, 579, 616, 616, 627, 692]}, "dispersion_cm-1": {"(ζ, 0, 0)": {"ζ = 0": [-67, 0, 0, 0, 182, 228, 234, 282, 292, 372, 376, 410, 444, 448, 469, 480, 503, 515, 529, 531, 606, 647, 661, 713], "ζ = 1/8*": [-59, 49, 55, 83, 187, 228, 239, 281, 296, 370, 374, 408, 438, 442, 462, 484, 508, 510, 523, 535, 610, 653, 663, 714], "ζ = 1/4*": [-47, 97, 110, 164, 195, 230, 252, 278, 304, 364, 372, 402, 419, 425, 443, 488, 492, 517, 528, 548, 618, 662, 670, 714], "ζ = 3/8*": [-36, 141, 149, 193, 235, 236, 269, 273, 308, 358, 378, 386, 395, 402, 425, 474, 492, 524, 534, 575, 623, 655, 684, 711], "ζ = 1/2": [-30, 163, 172, 178, 242, 268, 270, 277, 324, 344, 354, 387, 393, 395, 417, 464, 493, 527, 538, 591, 624, 648, 693, 707]}, "(0, ζ, 0)": {"ζ = 0": [0, 0, 0, 154, 169, 197, 239, 284, 292, 350, 377, 411, 447, 455, 469, 480, 503, 515, 531, 531, 610, 632, 661, 713], "ζ = 1/8*": [77, 83, 145, 182, 198, 213, 258, 293, 307, 352, 373, 406, 450, 469, 477, 491, 491, 518, 534, 541, 603, 647, 659, 704], "ζ = 1/4": [120, 158, 198, 230, 258, 293, 293, 301, 354, 360, 372, 402, 438, 464, 473, 474, 526, 545, 558, 564, 586, 627, 677, 692], "ζ = 3/8*": [135, 209, 223, 274, 292, 313, 335, 341, 355, 374, 383, 416, 437, 458, 493, 493, 520, 553, 565, 575, 585, 607, 650, 697], "ζ = 1/2": [140, 215, 262, 271, 311, 328, 328, 345, 355, 360, 389, 436, 467, 470, 494, 515, 528, 536, 539, 583, 590, 602, 629, 691]}, "(0, 0, ζ)": {"ζ = 0": [-67, 0, 0, 0, 170, 205, 228, 282, 292, 356, 372, 378, 445, 448, 469, 480, 491, 503, 515, 531, 609, 661, 666, 713], "ζ = 1/8*": [-60, 48, 50, 86, 175, 207, 227, 282, 296, 351, 368, 377, 441, 445, 471, 482, 484, 506, 518, 534, 606, 663, 669, 715], "ζ = 1/4*": [-48, 88, 100, 165, 188, 211, 225, 283, 305, 340, 357, 379, 430, 433, 461, 481, 489, 513, 521, 546, 599, 664, 675, 719], "ζ = 3/8*": [-37, 113, 139, 203, 216, 222, 230, 283, 307, 331, 345, 387, 408, 421, 438, 493, 495, 519, 522, 561, 593, 662, 681, 722], "ζ = 1/2": [-31, 121, 155, 210, 219, 221, 257, 284, 302, 330, 340, 392, 399, 418, 422, 494, 504, 520, 521, 568, 592, 660, 683, 723]}}, "density_of_states": {"bin_width_cm-1": 40, "percent_of_modes": [0, 0, 1, 4, 5, 7, 7, 8, 5, 9, 8, 8, 10, 8, 5, 5, 5, 5, 0], "percent_imaginary": 0.3}, "mean_frequency_cm-1": null, "zero_point_energy_meV_per_atom": null, "vibrational_entropy_J_per_K_mol_atoms": null, "isochoric_heat_capacity_J_per_K_mol_atoms": null}, "ground_state": {"method": "r²SCAN", "program": "our DFT code", "energy_above_hull_meV_per_atom": 22, "magnetic_order": "antiferromagnetic"}, "notes_on_the_results": {"notes": ["There are imaginary modes at 4 of the 12 wavevectors that were calculated. The lowest calculated mode is 67i cm⁻¹ at Γ. It has 72% of its kinetic energy on Ti and 13% on N, and moves the atoms mostly along b. Ti moves furthest. So the crystal would distort at 0 K, unless zero-point motion prevents it. Heat can make such a structure stable, which harmonic phonons can't show.", "The optical frequencies at Γ are without the shift of the longitudinal modes, which takes none above the highest.", "The sums over the modes don't count as values, since they need every mode to be real. With every imaginary mode, which is 0.3% of all, taken as a real one of the same size, the sums over the zone give a mean frequency of 413 cm⁻¹, a zero-point energy of 76.7 meV per atom, and at 298 K an entropy of 14.2 and a heat capacity of 17.9 J/(K·mol of atoms).", "The forces are those of its calculated antiferromagnetic order at 0 K.", "The remaining notes are on the crystal's structure and ground state.", "Without a U, the gap in r²SCAN of a compound with moments on an open d shell can be several times too narrow."]}, "run_times": {"this_property": ["Our DFT code, r²SCAN single point, 103 runs (spin-polarised): from 17 s (16 atoms, 384 k-points) to 3.5 min (64 atoms, 96 k-points) on 16 vCPUs (AMD EPYC), summing to 2.7 h.", "Our DFT code, PBEsol+U single point (16 atoms, 60 k-points, spin-polarised): 11 s on 4 vCPUs (AMD EPYC).", "Our DFT code, PBEsol+U single point, 2 runs (16 atoms, spin-polarised): 10 s (240 k-points) and 11 s (264 k-points) on 16 vCPUs (AMD EPYC).", "Our DFT code, PBEsol+U relaxation (16 atoms, 120 k-points, spin-polarised, 5 steps): 12 s on 16 vCPUs (AMD EPYC).", "Our DFT code, PBEsol+U single point with band energies, 3 runs (16 atoms, 264 k-points, spin-polarised): from 11 s (bands at 20 k-points) to 25 s (bands at 242 k-points) on 16 vCPUs (AMD EPYC), summing to 49 s.", "Our DFT code, PBEsol+U DFPT permittivity and Born charges with their ground state (16 atoms, 264 k-points, further k-points of its own for the field's response, spin-polarised): 83 s on 16 vCPUs (AMD EPYC).", "phonopy, phonon spectrum and thermal properties from given force constants (8 atoms): 4 s on 4 vCPUs (AMD EPYC).", "phonopy, phonon density of states from given force constants (8 atoms): 3 s on 4 vCPUs (AMD EPYC).", "phonopy, phonon dispersion from given force constants (8 atoms): 2 s on 4 vCPUs (AMD EPYC).", "Together these used 45 vCPU-hours."]}}